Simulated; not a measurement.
{"formula": "C18H28CoF6O6", "space_group": "P-1", "property": "band gap", "method": {"name": "HSE06, without phonons or spin–orbit coupling", "program": "dft", "known_error": "In our tests on 44 magnetic insulators of 3d metals, HSE06 missed the measured gap, mostly an edge of absorption, by 0.7 eV on average, and was usually too wide."}, "notes": ["Excitations within a partly filled d shell can absorb light far below this gap.", "Coordinates of k are in the reciprocal axes of the conventional cell.", "The remaining notes are on the crystal's structure and ground state.", "r²SCAN+rVV10 can choose the wrong magnetic order, or give one to a crystal that really has none."], "caution": "The crystal's structure or ground state is in some doubt; see the notes after the results.", "structure": {"cell": {"a": 5.316, "b": 8.56, "c": 11.805, "alpha": 78.79, "beta": 81.74, "gamma": 88.29}, "sites": [["Co", "1a", 0, 0, 0], ["H", "2i", 0.0578, 0.4356, 0.6697], ["H", "2i", 0.0341, 0.3104, 0.5685], ["H", "2i", 0.0881, 0.6443, 0.0465], ["H", "2i", 0.142, 0.9896, 0.6309], ["H", "2i", 0.2696, 0.4598, 0.5374], ["H", "2i", 0.2732, 0.6422, 0.9086], ["H", "2i", 0.3446, 0.9047, 0.39], ["H", "2i", 0.3649, 0.7225, 0.4887], ["H", "2i", 0.341, 0.7275, 0.23], ["H", "2i", 0.4036, 0.4057, 0.79], ["H", "2i", 0.3758, 0.557, 0.3392], ["H", "2i", 0.421, 0.6089, 0.0379], ["H", "2i", 0.4109, 0.1283, 0.5202], ["H", "2i", 0.4834, 0.8683, 0.9492], ["C", "2i", 0.0832, 0.1023, 0.2102], ["C", "2i", 0.0909, 0.0037, 0.7201], ["C", "2i", 0.1662, 0.3723, 0.607], ["C", "2i", 0.1859, 0.2319, 0.2639], ["C", "2i", 0.2023, 0.1315, 0.7567], ["C", "2i", 0.2719, 0.6741, 0.9939], ["C", "2i", 0.3575, 0.2569, 0.6655], ["C", "2i", 0.4766, 0.8164, 0.4281], ["C", "2i", 0.4787, 0.6503, 0.2745], ["O", "2i", 0.1715, 0.1513, 0.8605], ["O", "2i", 0.1783, 0.1103, 0.1037], ["O", "2i", 0.3073, 0.8414, 0.9828], ["F", "2i", 0.0751, 0.235, 0.3732], ["F", "2i", 0.1523, 0.3767, 0.1989], ["F", "2i", 0.4377, 0.2138, 0.2674]], "relaxed_in": "r²SCAN+rVV10", "starting_structure": "a measured one from the Crystallography Open Database"}, "values": {"band_gap_eV": 3.76, "gap_type": "direct", "valence_top_at": "zone-boundary point k = (0, 0.5, 0.5)", "conduction_bottom_at": "zone-boundary point k = (0, 0.5, 0.5)", "least_direct_gap_eV": 3.76}, "ground_state": {"method": "r²SCAN+rVV10", "program": "dft", "energy_above_hull_meV_per_atom": 201, "band_gap_eV": 1.7, "magnetic_order": "ferromagnetic", "kind_of_order_is_decided_in_this_method": false}, "notes_on_the_results": {"notes": ["Both edges belong to the minority spin.", "The valence bands are as high at the zone-boundary point k = (0, 0, 0.5), to within 0.01 eV.", "The remaining notes are on the crystal's structure and ground state.", "Its volume ends 5% smaller than in the measured structure from which it began. The calculation leaves out thermal and zero-point expansion.", "The magnetic order is undecided, since the lowest states are too close to rank with confidence."]}, "run_times": {"this_property": ["HSE06 single point with band energies (59 atoms, 16 k-points, bands at 6 k-points, spin-polarised): 84 s on 32 vCPUs (Intel Xeon)."]}}